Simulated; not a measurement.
{"formula": "CuGeON", "space_group": "Pmc2_1", "property": "piezoelectric response", "method": {"name": "r²SCAN, from the Berry phases and stresses of strained cells, the Born charges and the vibrations at Γ, at 0 K", "program": "dft", "known_error": "In our tests of r²SCAN on three crystals like wurtzite, d₃₃ was 2 to 20% from the measured one, and a soft crystal's coefficients, or those whose electrons' and atoms' parts largely cancel, can be much further off."}, "notes": ["The coefficients are the independent ones of one domain, in Voigt's notation, with x along a and y in the plane of a and b. e is for a held strain, and d for a free crystal. Both change sign in the inverted crystal.", "The remaining notes are on the crystal's structure and ground state.", "r²SCAN puts Cu's and Ag's filled d levels too high, so such a compound's gap is typically 0.6 to 1.1 eV too narrow, and can close."], "structure": {"cell": {"a": 3.066, "b": 6.745, "c": 5.1}, "sites": [["Cu", "2a", 0, 0.0112, 0], ["Ge", "2b", 0.5, 0.3512, 0.3187], ["O", "2b", 0.5, 0.4207, 0.6531], ["N", "2a", 0, 0.2054, 0.2626]], "relaxed_in": "r²SCAN", "starting_structure": "a calculated one from the Open Quantum Materials Database"}, "values": {"largest_longitudinal_e_C_per_m2": 0.58, "largest_longitudinal_d_pC_per_N": 7.8, "largest_shear_d_pC_per_N": 8.8, "size_of_hydrostatic_d_pC_per_N": 5.1, "largest_longitudinal_g_mV_m_per_N": 115, "largest_thickness_coupling_k2_percent": 5.2, "largest_shear_thickness_coupling_k2_percent": 5.2, "largest_clamped_film_e31f_C_per_m2": 0.5, "largest_harvesting_figure_GPa": 4.1, "e_C_per_m2": {"e15": 0.02, "e24": -0.22, "e31": 0.03, "e32": 0.01, "e33": 0.58}, "d_pC_per_N": {"d15": 1.0, "d24": -2.2, "d31": 0.2, "d32": -3.0, "d33": 7.8}, "elastic_constants_GPa": {"C11": 247, "C12": 56.8, "C13": 18.2, "C22": 154, "C23": 58.6, "C33": 95.8, "C44": 100, "C55": 20.2, "C66": 41.5}}, "ground_state": {"method": "r²SCAN", "program": "dft", "energy_above_hull_meV_per_atom": 102, "magnetic_order": "none"}, "notes_on_the_results": {"notes": ["The longitudinal e is largest in size along c, at +0.58 C/m². Of that, −0.35 comes from the electrons with the atoms held, and +0.93 from the atoms' shifts.", "A plate's most nearly longitudinal thickness vibration has a coupling k² of up to 5.2%, with the plate's normal along c. Along it, the static permittivity with the cell held is 7.2, and the stiffness against stretching is 96 GPa. A shear thickness vibration's k² is up to 5.2%, with the normal along (x, y, z) = (0.00, 0.45, 0.89). Its motion is along (x, y, z) = (0.00, −0.67, 0.74), with an e of 0.37 C/m² in size and a stiffness at zero field of 40.0 GPa. The static permittivity along that normal is 7.0.", "In a film that its substrate holds in the plane, the transverse coefficient e₃₁,f, which is the charge on its faces for a stretch in the plane, is up to 0.50 C/m² in size, with the film's normal along (x, y, z) = (0.00, 0.77, 0.64). With that normal, e₃₁,f is +0.50 C/m² for a stretch along (x, y, z) = (0.00, −0.64, 0.77), against +0.10 for one across that. Of the +0.50, −0.28 comes from the electrons with the atoms held, and +0.78 from the atoms' shifts. The harvesting figure e₃₁,f²/ε is up to 4.1 GPa, with the normal along (x, y, z) = (0.00, 0.77, 0.63), where the film's relative permittivity is 6.7.", "In size, the largest longitudinal d is 7.8 pC/N, along c. The largest voltage coefficient g of a plate with electrodes on its faces, which is d over the free crystal's permittivity, both along its normal, is 115 mV m/N, along c. The largest shear coefficient of any cut is 8.8 pC/N in size, with the field along (x, y, z) = (0.00, 0.55, 0.83), and the shear in a plane that contains the field. The hydrostatic coefficient, which is the polarisation that an equal pressure on all sides gives, is 5.1 pC/N in size. For a field along the polar axis, in whichever sense gives the larger result, the least of the three principal strain coefficients is −3.0 pC/N."]}, "run_times": {"this_property": ["r²SCAN DFPT Γ-point phonons, permittivity and Born charges with their ground state (8 atoms, 144 k-points, further k-points of its own for the field's response): 44 s on 16 vCPUs (AMD EPYC).", "r²SCAN single point with Berry-phase polarisation, 7 runs (8 atoms, 385 k-points): 35 to 55 s each on 4 vCPUs (AMD EPYC), summing to 5.6 min.", "Together these used 34 vCPU-minutes."]}}